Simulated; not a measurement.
{"material": "amorphous Y₀.₇Nb₀.₃O₁.₈ on 4H-SiC", "family": "amorphous insulators on GaN and silicon carbide", "design": {"channel": "4H-SiC", "host": "Y", "guest": "Nb", "share": 0.3, "nitrogen": 0}, "what": "one periodic stack of amorphous Y₀.₇Nb₀.₃O₁.₈ and 4H-SiC(0001), with two interfaces", "formula": "Nb10Y24C120H24O73Si120", "method": "Quenched from the melt with the learned potential PET-MAD, and partly relaxed in r²SCAN with the channel's inner planes held. The barriers use this stack's line-up, HSE06 edges for the channel, and dielectric-dependent PBE0 edges for the vibrating glass. The channel is two mirrored halves, whose backs are capped with hydrogen and face each other across a gap.", "check_against_measurements": {"summary": "Barriers for holes were compared with 18 photoemission values from three groups, mostly of simple oxides on GaN. A change of insulator within one group's values was 0.63 eV off, against 1.03 eV for predicting no change, but among the metal oxides alone it was hardly better than predicting no change. Barriers for electrons failed the same check (1.6 eV off, no better than no change), and oxynitrides, the interface's own dipole and the other properties are unchecked.", "properties": {"barrier for holes": {"bar": "missed, with an error in a change of 0.63 eV, where 0.5 was allowed and predicting no change gives 1.03", "least_change_taken_as_resolved": "0.65 eV"}}, "failed": {"barrier for electrons": "an error in a change of 1.63 eV, against a bar of 0.50 and 1.60 for predicting no change"}}, "known_limit": "Against 12 measured cases on GaN and SiC, ten of this method's conduction edges were within about 0.8 eV, as often high as low. MgO's was about 3 eV too low, and that of an oxide of Al and Ti 1.5 eV too high. So a change in the barrier for electrons between insulators was no better than predicting none.", "caveats": ["By our own rule, a cell is partly crystallised if its cations' strongest Bragg peak is over half a perfect crystal's. Glassy ones have 0.15 to 0.4 of it, and some lie between.", "The hybrid's gaps of these glasses can miss those of real films by about 2 eV either way. Silica's is 9.9 eV against a measured 8.9 (Afanas'ev and Stesmans, 2000), and MgO's barriers on GaN are 2.3 eV for holes and 0.1 for electrons, against a measured 1.2 and 2.8 (Supardan and colleagues, 2019)."], "quench_ps": 14.1, "partly_crystallised": false, "strongest_bragg_peak_of_the_cations": 0.25, "barriers_ev": {"electrons": 0.017, "holes": 2.259}, "r2scan_gap_at_one_k_point_ev": 1.756, "largest_force_left_ev_angstrom": 0.063, "structure_from_learned_potential": {"lattice_angstrom": [[9.228, 5.328, 0.0], [-9.228, 5.328, 0.0], [0.0, 0.0, 44.761]], "sites_fractional": [["Si", 0.9948, 0.4976, 0.6129], ["Si", 0.1632, 0.8342, 0.6125], ["Si", 0.9981, 0.0009, 0.6114], ["Si", 0.1675, 0.3389, 0.614], ["Si", 0.3309, 0.6763, 0.6127], ["Si", 0.3303, 0.1611, 0.6125], ["Si", 0.496, 0.5003, 0.6119], ["Si", 0.6608, 0.8283, 0.612], ["Si", 0.5027, 0.0022, 0.6128], ["Si", 0.6662, 0.3378, 0.6114], ["Si", 0.8337, 0.6696, 0.611], ["Si", 0.83, 0.1611, 0.6138], ["C", 0.1603, 0.6658, 0.5987], ["C", 0.3323, 0.9973, 0.5981], ["C", 0.1662, 0.1696, 0.5993], ["C", 0.3314, 0.5054, 0.5988], ["C", 0.4992, 0.8354, 0.5975], ["C", 0.4964, 0.3321, 0.5983], ["C", 0.665, 0.6643, 0.5979], ["C", 0.83, 0.9974, 0.5983], ["C", 0.6684, 0.1704, 0.599], ["C", 0.8329, 0.5023, 0.5977], ["C", 0.9992, 0.8356, 0.5975], ["C", 0.9971, 0.3315, 0.5995], ["Si", 0.1655, 0.6664, 0.5564], ["Si", 0.3332, 0.9992, 0.5562], ["Si", 0.1667, 0.1676, 0.5565], ["Si", 0.3328, 0.5011, 0.5565], ["Si", 0.4996, 0.8336, 0.556], ["Si", 0.4991, 0.3329, 0.5561], ["Si", 0.6662, 0.6661, 0.5559], ["Si", 0.8326, 0.9997, 0.5562], ["Si", 0.6672, 0.1672, 0.5565], ["Si", 0.8335, 0.5004, 0.5558], ["Si", 0.0, 0.8338, 0.5557], ["Si", 0.9994, 0.3329, 0.5567], ["C", 0.1667, 0.5, 0.542], ["C", 0.3333, 0.8333, 0.542], ["C", 0.1667, 1.0, 0.542], ["C", 0.3333, 0.3333, 0.542], ["C", 0.5, 0.6667, 0.542], ["C", 0.5, 0.1667, 0.542], ["C", 0.6667, 0.5, 0.542], ["C", 0.8333, 0.8333, 0.542], ["C", 0.6667, 1.0, 0.542], ["C", 0.8333, 0.3333, 0.542], ["C", 0.0, 0.6667, 0.542], ["C", 0.0, 0.1667, 0.542], ["Si", 0.1667, 0.5, 0.4997], ["Si", 0.3333, 0.8333, 0.4997], ["Si", 0.1667, 1.0, 0.4997], ["Si", 0.3333, 0.3333, 0.4997], ["Si", 0.5, 0.6667, 0.4997], ["Si", 0.5, 0.1667, 0.4997], ["Si", 0.6667, 0.5, 0.4997], ["Si", 0.8333, 0.8333, 0.4997], ["Si", 0.6667, 1.0, 0.4997], ["Si", 0.8333, 0.3333, 0.4997], ["Si", 0.0, 0.6667, 0.4997], ["Si", 0.0, 0.1667, 0.4997], ["C", 0.1667, 0.6667, 0.4856], ["C", 0.3333, 0.0, 0.4856], ["C", 0.1667, 0.1667, 0.4856], ["C", 0.3333, 0.5, 0.4856], ["C", 0.5, 0.8333, 0.4856], ["C", 0.5, 0.3333, 0.4856], ["C", 0.6667, 0.6667, 0.4856], ["C", 0.8333, 0.0, 0.4856], ["C", 0.6667, 0.1667, 0.4856], ["C", 0.8333, 0.5, 0.4856], ["C", 0.0, 0.8333, 0.4856], ["C", 0.0, 0.3333, 0.4856], ["Si", 0.1667, 0.6667, 0.4435], ["Si", 0.3333, 0.0, 0.4435], ["Si", 0.1667, 0.1667, 0.4435], ["Si", 0.3333, 0.5, 0.4435], ["Si", 0.5, 0.8333, 0.4435], ["Si", 0.5, 0.3333, 0.4435], ["Si", 0.6667, 0.6667, 0.4435], ["Si", 0.8333, 0.0, 0.4435], ["Si", 0.6667, 0.1667, 0.4435], ["Si", 0.8333, 0.5, 0.4435], ["Si", 0.0, 0.8333, 0.4435], ["Si", 0.0, 0.3333, 0.4435], ["C", 1.0, 0.5, 0.4295], ["C", 0.1667, 0.8333, 0.4295], ["C", 0.0, 0.0, 0.4295], ["C", 0.1667, 0.3333, 0.4295], ["C", 0.3333, 0.6667, 0.4295], ["C", 0.3333, 0.1667, 0.4295], ["C", 0.5, 0.5, 0.4295], ["C", 0.6667, 0.8333, 0.4295], ["C", 0.5, 1.0, 0.4295], ["C", 0.6667, 0.3333, 0.4295], ["C", 0.8333, 0.6667, 0.4295], ["C", 0.8333, 0.1667, 0.4295], ["Si", 1.0, 0.5, 0.3872], ["Si", 0.1667, 0.8333, 0.3872], ["Si", 0.0, 0.0, 0.3872], ["Si", 0.1667, 0.3333, 0.3872], ["Si", 0.3333, 0.6667, 0.3872], ["Si", 0.3333, 0.1667, 0.3872], ["Si", 0.5, 0.5, 0.3872], ["Si", 0.6667, 0.8333, 0.3872], ["Si", 0.5, 1.0, 0.3872], ["Si", 0.6667, 0.3333, 0.3872], ["Si", 0.8333, 0.6667, 0.3872], ["Si", 0.8333, 0.1667, 0.3872], ["C", 0.1667, 0.6667, 0.3731], ["C", 0.3333, 0.0, 0.3731], ["C", 0.1667, 0.1667, 0.3731], ["C", 0.3333, 0.5, 0.3731], ["C", 0.5, 0.8333, 0.3731], ["C", 0.5, 0.3333, 0.3731], ["C", 0.6667, 0.6667, 0.3731], ["C", 0.8333, 0.0, 0.3731], ["C", 0.6667, 0.1667, 0.3731], ["C", 0.8333, 0.5, 0.3731], ["C", 0.0, 0.8333, 0.3731], ["C", 0.0, 0.3333, 0.3731], ["H", 0.1667, 0.6667, 0.3492], ["H", 0.3333, 0.0, 0.3492], ["H", 0.1667, 0.1667, 0.3492], ["H", 0.3333, 0.5, 0.3492], ["H", 0.5, 0.8333, 0.3492], ["H", 0.5, 0.3333, 0.3492], ["H", 0.6667, 0.6667, 0.3492], ["H", 0.8333, 0.0, 0.3492], ["H", 0.6667, 0.1667, 0.3492], ["H", 0.8333, 0.5, 0.3492], ["H", 0.0, 0.8333, 0.3492], ["H", 0.0, 0.3333, 0.3492], ["Si", 0.0067, 0.502, 0.9989], ["Si", 0.1638, 0.8376, 0.999], ["Si", 0.9997, 0.0041, 0.0001], ["Si", 0.1737, 0.3312, 0.9985], ["Si", 0.3338, 0.6657, 0.9987], ["Si", 0.3347, 0.1627, 0.0003], ["Si", 0.5042, 0.5024, 0.9995], ["Si", 0.6666, 0.8397, 0.0005], ["Si", 0.4961, 0.9967, 0.9979], ["Si", 0.6662, 0.3329, 0.008], ["Si", 0.8323, 0.6729, 0.9974], ["Si", 0.8385, 0.1724, 0.9995], ["C", 0.1678, 0.6695, 0.0131], ["C", 0.3336, 0.998, 0.0142], ["C", 0.17, 0.1669, 0.0143], ["C", 0.3364, 0.5007, 0.0132], ["C", 0.4975, 0.8335, 0.0139], ["C", 0.5005, 0.3347, 0.0147], ["C", 0.668, 0.6702, 0.0134], ["C", 0.8333, 0.0046, 0.0146], ["C", 0.6655, 0.165, 0.0134], ["C", 0.8355, 0.5029, 0.0118], ["C", 0.997, 0.8336, 0.0137], ["C", 0.0065, 0.3365, 0.0133], ["Si", 0.1674, 0.6673, 0.0556], ["Si", 0.3329, 0.9988, 0.056], ["Si", 0.1669, 0.1666, 0.0561], ["Si", 0.3338, 0.5004, 0.0557], ["Si", 0.4987, 0.833, 0.0559], ["Si", 0.4992, 0.3336, 0.0572], ["Si", 0.6672, 0.668, 0.0558], ["Si", 0.8336, 0.0009, 0.0562], ["Si", 0.6659, 0.165, 0.0567], ["Si", 0.8347, 0.5017, 0.0563], ["Si", 0.9992, 0.8334, 0.0558], ["Si", 0.0021, 0.3339, 0.0557], ["C", 0.1667, 0.5, 0.0702], ["C", 0.3333, 0.8333, 0.0702], ["C", 0.1667, 1.0, 0.0702], ["C", 0.3333, 0.3333, 0.0702], ["C", 0.5, 0.6667, 0.0702], ["C", 0.5, 0.1667, 0.0702], ["C", 0.6667, 0.5, 0.0702], ["C", 0.8333, 0.8333, 0.0702], ["C", 0.6667, 1.0, 0.0702], ["C", 0.8333, 0.3333, 0.0702], ["C", 0.0, 0.6667, 0.0702], ["C", 0.0, 0.1667, 0.0702], ["Si", 0.1667, 0.5, 0.1125], ["Si", 0.3333, 0.8333, 0.1125], ["Si", 0.1667, 1.0, 0.1125], ["Si", 0.3333, 0.3333, 0.1125], ["Si", 0.5, 0.6667, 0.1125], ["Si", 0.5, 0.1667, 0.1125], ["Si", 0.6667, 0.5, 0.1125], ["Si", 0.8333, 0.8333, 0.1125], ["Si", 0.6667, 1.0, 0.1125], ["Si", 0.8333, 0.3333, 0.1125], ["Si", 0.0, 0.6667, 0.1125], ["Si", 0.0, 0.1667, 0.1125], ["C", 0.1667, 0.6667, 0.1266], ["C", 0.3333, 0.0, 0.1266], ["C", 0.1667, 0.1667, 0.1266], ["C", 0.3333, 0.5, 0.1266], ["C", 0.5, 0.8333, 0.1266], ["C", 0.5, 0.3333, 0.1266], ["C", 0.6667, 0.6667, 0.1266], ["C", 0.8333, 0.0, 0.1266], ["C", 0.6667, 0.1667, 0.1266], ["C", 0.8333, 0.5, 0.1266], ["C", 0.0, 0.8333, 0.1266], ["C", 0.0, 0.3333, 0.1266], ["Si", 0.1667, 0.6667, 0.1688], ["Si", 0.3333, 0.0, 0.1688], ["Si", 0.1667, 0.1667, 0.1688], ["Si", 0.3333, 0.5, 0.1688], ["Si", 0.5, 0.8333, 0.1688], ["Si", 0.5, 0.3333, 0.1688], ["Si", 0.6667, 0.6667, 0.1688], ["Si", 0.8333, 0.0, 0.1688], ["Si", 0.6667, 0.1667, 0.1688], ["Si", 0.8333, 0.5, 0.1688], ["Si", 0.0, 0.8333, 0.1688], ["Si", 0.0, 0.3333, 0.1688], ["C", 1.0, 0.5, 0.1827], ["C", 0.1667, 0.8333, 0.1827], ["C", 0.0, 0.0, 0.1827], ["C", 0.1667, 0.3333, 0.1827], ["C", 0.3333, 0.6667, 0.1827], ["C", 0.3333, 0.1667, 0.1827], ["C", 0.5, 0.5, 0.1827], ["C", 0.6667, 0.8333, 0.1827], ["C", 0.5, 1.0, 0.1827], ["C", 0.6667, 0.3333, 0.1827], ["C", 0.8333, 0.6667, 0.1827], ["C", 0.8333, 0.1667, 0.1827], ["Si", 1.0, 0.5, 0.225], ["Si", 0.1667, 0.8333, 0.225], ["Si", 0.0, 0.0, 0.225], ["Si", 0.1667, 0.3333, 0.225], ["Si", 0.3333, 0.6667, 0.225], ["Si", 0.3333, 0.1667, 0.225], ["Si", 0.5, 0.5, 0.225], ["Si", 0.6667, 0.8333, 0.225], ["Si", 0.5, 1.0, 0.225], ["Si", 0.6667, 0.3333, 0.225], ["Si", 0.8333, 0.6667, 0.225], ["Si", 0.8333, 0.1667, 0.225], ["C", 0.1667, 0.6667, 0.2391], ["C", 0.3333, 0.0, 0.2391], ["C", 0.1667, 0.1667, 0.2391], ["C", 0.3333, 0.5, 0.2391], ["C", 0.5, 0.8333, 0.2391], ["C", 0.5, 0.3333, 0.2391], ["C", 0.6667, 0.6667, 0.2391], ["C", 0.8333, 0.0, 0.2391], ["C", 0.6667, 0.1667, 0.2391], ["C", 0.8333, 0.5, 0.2391], ["C", 0.0, 0.8333, 0.2391], ["C", 0.0, 0.3333, 0.2391], ["H", 0.1667, 0.6667, 0.263], ["H", 0.3333, 0.0, 0.263], ["H", 0.1667, 0.1667, 0.263], ["H", 0.3333, 0.5, 0.263], ["H", 0.5, 0.8333, 0.263], ["H", 0.5, 0.3333, 0.263], ["H", 0.6667, 0.6667, 0.263], ["H", 0.8333, 0.0, 0.263], ["H", 0.6667, 0.1667, 0.263], ["H", 0.8333, 0.5, 0.263], ["H", 0.0, 0.8333, 0.263], ["H", 0.0, 0.3333, 0.263], ["O", 0.6457, 0.0625, 0.7664], ["Y", 0.4017, 0.3333, 0.8111], ["Y", 0.9087, 0.2883, 0.8613], ["O", 0.3048, 0.8896, 0.864], ["Y", 0.7785, 0.8553, 0.864], ["O", 0.8305, 0.1429, 0.6505], ["O", 0.609, 0.3673, 0.9064], ["O", 0.9234, 0.0873, 0.853], ["O", 0.4614, 0.4155, 0.8575], ["Y", 0.7012, 0.036, 0.9312], ["O", 0.3949, 0.3647, 0.7625], ["O", 0.0108, 0.5047, 0.9622], ["O", 0.4843, 0.4944, 0.6484], ["O", 0.0058, 0.6989, 0.9121], ["Y", 0.1305, 0.4364, 0.9279], ["Y", 0.5821, 0.6787, 0.9313], ["O", 0.7432, 0.6886, 0.8266], ["Y", 0.4694, 0.8187, 0.7491], ["O", 0.696, 0.6399, 0.8893], ["O", 0.6759, 0.5103, 0.6992], ["O", 0.9965, 0.9905, 0.6483], ["Nb", 0.6481, 0.4675, 0.8707], ["O", 0.0986, 0.5223, 0.8346], ["Y", 0.2854, 0.1184, 0.7438], ["O", 0.8504, 0.6759, 0.6483], ["O", 0.9713, 0.4838, 0.6501], ["O", 0.6593, 0.8479, 0.9644], ["O", 0.5655, 0.9875, 0.7107], ["O", 0.1648, 0.4544, 0.7097], ["Nb", 0.1098, 0.1182, 0.8669], ["O", 0.1324, 0.3162, 0.8758], ["Y", 0.3253, 0.5384, 0.866], ["O", 0.6483, 0.8104, 0.6476], ["O", 0.2866, 0.7897, 0.7221], ["O", 0.977, 0.677, 0.6978], ["O", 0.1596, 0.8487, 0.9627], ["Nb", 0.2093, 0.5628, 0.797], ["O", 0.8336, 0.6504, 0.7661], ["O", 0.8349, 0.4881, 0.8594], ["O", 0.4939, 0.8666, 0.9077], ["O", 0.4172, 0.1418, 0.7861], ["Y", 0.368, 0.5703, 0.6784], ["Nb", 0.67, 0.1868, 0.7266], ["O", 0.9149, 0.3576, 0.9072], ["Y", 0.2941, 0.8035, 0.9333], ["O", 0.9951, 0.0111, 0.9647], ["Y", 0.0829, 0.7265, 0.7435], ["Y", 0.9936, 0.8915, 0.9279], ["O", 0.0059, 0.9097, 0.8731], ["O", 0.3157, 0.7686, 0.7928], ["O", 0.5415, 0.7186, 0.7109], ["O", 0.4836, 0.1719, 0.7124], ["Y", 0.3649, 0.3052, 0.9313], ["O", 0.3254, 0.6996, 0.6487], ["Y", 0.8781, 0.5232, 0.807], ["Nb", 0.0094, 0.8699, 0.6783], ["O", 0.1913, 0.3295, 0.962], ["Y", 0.3505, 0.9283, 0.6818], ["O", 0.6923, 0.3116, 0.7589], ["Nb", 0.8041, 0.7797, 0.79], ["Nb", 0.2336, 0.3869, 0.7417], ["O", 0.5321, 0.7833, 0.8536], ["Y", 0.7146, 0.9366, 0.6859], ["Y", 0.8492, 0.4994, 0.9309], ["O", 0.5201, 0.0333, 0.8257], ["O", 0.3815, 0.405, 0.709], ["O", 0.1546, 0.8406, 0.6492], ["O", 0.9122, 0.9789, 0.7917], ["O", 0.4973, 0.9901, 0.9614], ["O", 0.5153, 0.0071, 0.6486], ["O", 0.6409, 0.7524, 0.7701], ["O", 0.8262, 0.6696, 0.9604], ["O", 0.3385, 0.5818, 0.7591], ["Y", 0.0753, 0.6915, 0.8676], ["O", 0.1695, 0.356, 0.6505], ["O", 0.6733, 0.3666, 0.6481], ["Y", 0.91, 0.1561, 0.7696], ["O", 0.0364, 0.7466, 0.8215], ["O", 0.3798, 0.5043, 0.9114], ["O", 0.1131, 0.1812, 0.7398], ["O", 0.2119, 0.6247, 0.8962], ["O", 0.5148, 0.4954, 0.9631], ["Y", 0.4751, 0.3185, 0.6765], ["O", 0.7845, 0.8977, 0.9117], ["O", 0.6812, 0.0956, 0.8777], ["O", 0.6261, 0.3612, 0.8178], ["O", 0.2285, 0.1324, 0.8342], ["O", 0.3287, 0.4988, 0.817], ["O", 0.8694, 0.8684, 0.7019], ["O", 0.8036, 0.3512, 0.6993], ["O", 0.3559, 0.1684, 0.965], ["O", 0.3316, 0.1476, 0.6486], ["O", 0.1843, 0.1224, 0.9059], ["Nb", 0.5024, 0.931, 0.8668], ["O", 0.8193, 0.2665, 0.8103], ["Y", 0.2527, 0.9336, 0.8122], ["Y", 0.9833, 0.313, 0.6803], ["Y", 0.583, 0.5674, 0.7372], ["O", 0.1732, 0.9725, 0.7023], ["O", 0.835, 0.1863, 0.9638], ["O", 0.8431, 0.1576, 0.721], ["O", 0.1117, 0.3562, 0.7779], ["Nb", 0.826, 0.5175, 0.6771], ["Nb", 0.6162, 0.1873, 0.7983], ["O", 0.3274, 0.6586, 0.9616], ["O", 0.1582, 0.9223, 0.7677], ["O", 0.0431, 0.553, 0.7744]]}, "structure_after_r2scan": {"lattice_angstrom": [[9.228, 5.328, 0.0], [-9.228, 5.328, 0.0], [0.0, 0.0, 44.761]], "sites_fractional": [["Si", 0.9967, 0.4971, 0.6124], ["Si", 0.1647, 0.8339, 0.6117], ["Si", 0.9984, 0.9998, 0.6117], ["Si", 0.1695, 0.3386, 0.6138], ["Si", 0.3324, 0.6763, 0.6128], ["Si", 0.3305, 0.161, 0.6124], ["Si", 0.4981, 0.4992, 0.6119], ["Si", 0.6607, 0.8277, 0.612], ["Si", 0.5039, 0.0034, 0.6124], ["Si", 0.6676, 0.3371, 0.6109], ["Si", 0.835, 0.6693, 0.6108], ["Si", 0.8315, 0.1608, 0.6137], ["C", 0.1621, 0.6655, 0.5987], ["C", 0.3332, 0.9977, 0.5979], ["C", 0.1661, 0.1687, 0.5993], ["C", 0.3337, 0.5057, 0.599], ["C", 0.4998, 0.8357, 0.5976], ["C", 0.4974, 0.3313, 0.5982], ["C", 0.6661, 0.6643, 0.5981], ["C", 0.8303, 0.9963, 0.5985], ["C", 0.6701, 0.1703, 0.5988], ["C", 0.8344, 0.5022, 0.5976], ["C", 0.0001, 0.8354, 0.5975], ["C", 0.9987, 0.331, 0.5994], ["Si", 0.1658, 0.6662, 0.5562], ["Si", 0.3334, 0.9993, 0.5561], ["Si", 0.1665, 0.1672, 0.5565], ["Si", 0.3333, 0.5013, 0.5565], ["Si", 0.4997, 0.8336, 0.556], ["Si", 0.4992, 0.3326, 0.556], ["Si", 0.6665, 0.6661, 0.5559], ["Si", 0.8326, 0.9994, 0.5562], ["Si", 0.6675, 0.1672, 0.5563], ["Si", 0.8337, 0.5004, 0.5557], ["Si", 0.0001, 0.8338, 0.5556], ["Si", 0.9996, 0.3326, 0.5567], ["C", 0.1667, 0.5, 0.542], ["C", 0.3333, 0.8333, 0.542], ["C", 0.1667, 1.0, 0.542], ["C", 0.3333, 0.3333, 0.542], ["C", 0.5, 0.6667, 0.542], ["C", 0.5, 0.1667, 0.542], ["C", 0.6667, 0.5, 0.542], ["C", 0.8333, 0.8333, 0.542], ["C", 0.6667, 1.0, 0.542], ["C", 0.8333, 0.3333, 0.542], ["C", 0.0, 0.6667, 0.542], ["C", 0.0, 0.1667, 0.542], ["Si", 0.1667, 0.5, 0.4997], ["Si", 0.3333, 0.8333, 0.4997], ["Si", 0.1667, 1.0, 0.4997], ["Si", 0.3333, 0.3333, 0.4997], ["Si", 0.5, 0.6667, 0.4997], ["Si", 0.5, 0.1667, 0.4997], ["Si", 0.6667, 0.5, 0.4997], ["Si", 0.8333, 0.8333, 0.4997], ["Si", 0.6667, 1.0, 0.4997], ["Si", 0.8333, 0.3333, 0.4997], ["Si", 0.0, 0.6667, 0.4997], ["Si", 0.0, 0.1667, 0.4997], ["C", 0.1667, 0.6667, 0.4856], ["C", 0.3333, 0.0, 0.4856], ["C", 0.1667, 0.1667, 0.4856], ["C", 0.3333, 0.5, 0.4856], ["C", 0.5, 0.8333, 0.4856], ["C", 0.5, 0.3333, 0.4856], ["C", 0.6667, 0.6667, 0.4856], ["C", 0.8333, 0.0, 0.4856], ["C", 0.6667, 0.1667, 0.4856], ["C", 0.8333, 0.5, 0.4856], ["C", 0.0, 0.8333, 0.4856], ["C", 0.0, 0.3333, 0.4856], ["Si", 0.1667, 0.6667, 0.4435], ["Si", 0.3333, 0.0, 0.4435], ["Si", 0.1667, 0.1667, 0.4435], ["Si", 0.3333, 0.5, 0.4435], ["Si", 0.5, 0.8333, 0.4435], ["Si", 0.5, 0.3333, 0.4435], ["Si", 0.6667, 0.6667, 0.4435], ["Si", 0.8333, 0.0, 0.4435], ["Si", 0.6667, 0.1667, 0.4435], ["Si", 0.8333, 0.5, 0.4435], ["Si", 0.0, 0.8333, 0.4435], ["Si", 0.0, 0.3333, 0.4435], ["C", 1.0, 0.5, 0.4295], ["C", 0.1667, 0.8333, 0.4295], ["C", 0.0, 0.0, 0.4295], ["C", 0.1667, 0.3333, 0.4295], ["C", 0.3333, 0.6667, 0.4295], ["C", 0.3333, 0.1667, 0.4295], ["C", 0.5, 0.5, 0.4295], ["C", 0.6667, 0.8333, 0.4295], ["C", 0.5, 1.0, 0.4295], ["C", 0.6667, 0.3333, 0.4295], ["C", 0.8333, 0.6667, 0.4295], ["C", 0.8333, 0.1667, 0.4295], ["Si", 1.0, 0.5, 0.3872], ["Si", 0.1667, 0.8333, 0.3872], ["Si", 0.0, 0.0, 0.3872], ["Si", 0.1667, 0.3333, 0.3872], ["Si", 0.3333, 0.6667, 0.3872], ["Si", 0.3333, 0.1667, 0.3872], ["Si", 0.5, 0.5, 0.3872], ["Si", 0.6667, 0.8333, 0.3872], ["Si", 0.5, 1.0, 0.3872], ["Si", 0.6667, 0.3333, 0.3872], ["Si", 0.8333, 0.6667, 0.3872], ["Si", 0.8333, 0.1667, 0.3872], ["C", 0.1667, 0.6667, 0.3731], ["C", 0.3333, 0.0, 0.3731], ["C", 0.1667, 0.1667, 0.3731], ["C", 0.3333, 0.5, 0.3731], ["C", 0.5, 0.8333, 0.3731], ["C", 0.5, 0.3333, 0.3731], ["C", 0.6667, 0.6667, 0.3731], ["C", 0.8333, 0.0, 0.3731], ["C", 0.6667, 0.1667, 0.3731], ["C", 0.8333, 0.5, 0.3731], ["C", 0.0, 0.8333, 0.3731], ["C", 0.0, 0.3333, 0.3731], ["H", 0.1667, 0.6667, 0.3492], ["H", 0.3333, 0.0, 0.3492], ["H", 0.1667, 0.1667, 0.3492], ["H", 0.3333, 0.5, 0.3492], ["H", 0.5, 0.8333, 0.3492], ["H", 0.5, 0.3333, 0.3492], ["H", 0.6667, 0.6667, 0.3492], ["H", 0.8333, 0.0, 0.3492], ["H", 0.6667, 0.1667, 0.3492], ["H", 0.8333, 0.5, 0.3492], ["H", 0.0, 0.8333, 0.3492], ["H", 0.0, 0.3333, 0.3492], ["Si", 0.0064, 0.4999, 0.9991], ["Si", 0.1647, 0.8369, 0.9996], ["Si", 0.9989, 0.0022, 0.9997], ["Si", 0.1741, 0.3299, 0.9984], ["Si", 0.3318, 0.6646, 0.9989], ["Si", 0.3356, 0.1617, 0.0006], ["Si", 0.5039, 0.4991, 0.0006], ["Si", 0.6641, 0.8354, 0.0003], ["Si", 0.4964, 0.9945, 0.9993], ["Si", 0.665, 0.331, 0.0081], ["Si", 0.8329, 0.6702, 0.9976], ["Si", 0.8366, 0.1708, 0.9992], ["C", 0.1667, 0.6682, 0.0134], ["C", 0.3337, 0.9971, 0.0147], ["C", 0.1693, 0.165, 0.014], ["C", 0.3359, 0.4996, 0.0132], ["C", 0.4971, 0.8305, 0.0143], ["C", 0.4998, 0.3323, 0.0156], ["C", 0.6686, 0.6685, 0.0135], ["C", 0.8319, 0.0022, 0.0139], ["C", 0.6655, 0.1641, 0.0139], ["C", 0.8352, 0.5009, 0.0118], ["C", 0.997, 0.8325, 0.0136], ["C", 0.0059, 0.3339, 0.013], ["Si", 0.1673, 0.6671, 0.0557], ["Si", 0.3328, 0.9986, 0.0562], ["Si", 0.1668, 0.1662, 0.0559], ["Si", 0.3337, 0.5003, 0.0557], ["Si", 0.4985, 0.8322, 0.056], ["Si", 0.499, 0.3328, 0.0575], ["Si", 0.6674, 0.6679, 0.0558], ["Si", 0.8333, 0.0006, 0.0559], ["Si", 0.6658, 0.165, 0.0568], ["Si", 0.8343, 0.5011, 0.0565], ["Si", 0.9989, 0.8332, 0.0557], ["Si", 0.0021, 0.3332, 0.0555], ["C", 0.1667, 0.5, 0.0702], ["C", 0.3333, 0.8333, 0.0702], ["C", 0.1667, 1.0, 0.0702], ["C", 0.3333, 0.3333, 0.0702], ["C", 0.5, 0.6667, 0.0702], ["C", 0.5, 0.1667, 0.0702], ["C", 0.6667, 0.5, 0.0702], ["C", 0.8333, 0.8333, 0.0702], ["C", 0.6667, 1.0, 0.0702], ["C", 0.8333, 0.3333, 0.0702], ["C", 0.0, 0.6667, 0.0702], ["C", 0.0, 0.1667, 0.0702], ["Si", 0.1667, 0.5, 0.1125], ["Si", 0.3333, 0.8333, 0.1125], ["Si", 0.1667, 1.0, 0.1125], ["Si", 0.3333, 0.3333, 0.1125], ["Si", 0.5, 0.6667, 0.1125], ["Si", 0.5, 0.1667, 0.1125], ["Si", 0.6667, 0.5, 0.1125], ["Si", 0.8333, 0.8333, 0.1125], ["Si", 0.6667, 1.0, 0.1125], ["Si", 0.8333, 0.3333, 0.1125], ["Si", 0.0, 0.6667, 0.1125], ["Si", 0.0, 0.1667, 0.1125], ["C", 0.1667, 0.6667, 0.1266], ["C", 0.3333, 0.0, 0.1266], ["C", 0.1667, 0.1667, 0.1266], ["C", 0.3333, 0.5, 0.1266], ["C", 0.5, 0.8333, 0.1266], ["C", 0.5, 0.3333, 0.1266], ["C", 0.6667, 0.6667, 0.1266], ["C", 0.8333, 0.0, 0.1266], ["C", 0.6667, 0.1667, 0.1266], ["C", 0.8333, 0.5, 0.1266], ["C", 0.0, 0.8333, 0.1266], ["C", 0.0, 0.3333, 0.1266], ["Si", 0.1667, 0.6667, 0.1688], ["Si", 0.3333, 0.0, 0.1688], ["Si", 0.1667, 0.1667, 0.1688], ["Si", 0.3333, 0.5, 0.1688], ["Si", 0.5, 0.8333, 0.1688], ["Si", 0.5, 0.3333, 0.1688], ["Si", 0.6667, 0.6667, 0.1688], ["Si", 0.8333, 0.0, 0.1688], ["Si", 0.6667, 0.1667, 0.1688], ["Si", 0.8333, 0.5, 0.1688], ["Si", 0.0, 0.8333, 0.1688], ["Si", 0.0, 0.3333, 0.1688], ["C", 1.0, 0.5, 0.1827], ["C", 0.1667, 0.8333, 0.1827], ["C", 0.0, 0.0, 0.1827], ["C", 0.1667, 0.3333, 0.1827], ["C", 0.3333, 0.6667, 0.1827], ["C", 0.3333, 0.1667, 0.1827], ["C", 0.5, 0.5, 0.1827], ["C", 0.6667, 0.8333, 0.1827], ["C", 0.5, 1.0, 0.1827], ["C", 0.6667, 0.3333, 0.1827], ["C", 0.8333, 0.6667, 0.1827], ["C", 0.8333, 0.1667, 0.1827], ["Si", 1.0, 0.5, 0.225], ["Si", 0.1667, 0.8333, 0.225], ["Si", 0.0, 0.0, 0.225], ["Si", 0.1667, 0.3333, 0.225], ["Si", 0.3333, 0.6667, 0.225], ["Si", 0.3333, 0.1667, 0.225], ["Si", 0.5, 0.5, 0.225], ["Si", 0.6667, 0.8333, 0.225], ["Si", 0.5, 1.0, 0.225], ["Si", 0.6667, 0.3333, 0.225], ["Si", 0.8333, 0.6667, 0.225], ["Si", 0.8333, 0.1667, 0.225], ["C", 0.1667, 0.6667, 0.2391], ["C", 0.3333, 0.0, 0.2391], ["C", 0.1667, 0.1667, 0.2391], ["C", 0.3333, 0.5, 0.2391], ["C", 0.5, 0.8333, 0.2391], ["C", 0.5, 0.3333, 0.2391], ["C", 0.6667, 0.6667, 0.2391], ["C", 0.8333, 0.0, 0.2391], ["C", 0.6667, 0.1667, 0.2391], ["C", 0.8333, 0.5, 0.2391], ["C", 0.0, 0.8333, 0.2391], ["C", 0.0, 0.3333, 0.2391], ["H", 0.1667, 0.6667, 0.263], ["H", 0.3333, 0.0, 0.263], ["H", 0.1667, 0.1667, 0.263], ["H", 0.3333, 0.5, 0.263], ["H", 0.5, 0.8333, 0.263], ["H", 0.5, 0.3333, 0.263], ["H", 0.6667, 0.6667, 0.263], ["H", 0.8333, 0.0, 0.263], ["H", 0.6667, 0.1667, 0.263], ["H", 0.8333, 0.5, 0.263], ["H", 0.0, 0.8333, 0.263], ["H", 0.0, 0.3333, 0.263], ["O", 0.6575, 0.0623, 0.7655], ["Y", 0.4204, 0.3355, 0.8105], ["Y", 0.9343, 0.291, 0.8603], ["O", 0.3136, 0.8788, 0.8576], ["Y", 0.795, 0.8796, 0.8649], ["O", 0.8352, 0.1435, 0.6505], ["O", 0.6355, 0.3812, 0.9063], ["O", 0.963, 0.1026, 0.8499], ["O", 0.4875, 0.4238, 0.857], ["Y", 0.6979, 0.0236, 0.9324], ["O", 0.4087, 0.3628, 0.7619], ["O", 0.012, 0.5008, 0.9625], ["O", 0.4899, 0.4908, 0.6484], ["O", 0.0424, 0.7122, 0.9125], ["Y", 0.1564, 0.458, 0.929], ["Y", 0.632, 0.6682, 0.9332], ["O", 0.754, 0.7061, 0.8282], ["Y", 0.4848, 0.8175, 0.7482], ["O", 0.7415, 0.6543, 0.8894], ["O", 0.6837, 0.5066, 0.6991], ["O", 0.9949, 0.9866, 0.649], ["Nb", 0.6744, 0.4796, 0.8702], ["O", 0.1151, 0.5202, 0.8343], ["Y", 0.2985, 0.1152, 0.743], ["O", 0.8531, 0.6747, 0.6483], ["O", 0.9765, 0.4833, 0.6497], ["O", 0.6526, 0.8351, 0.9639], ["O", 0.5788, 0.9856, 0.7097], ["O", 0.1747, 0.452, 0.71], ["Nb", 0.1371, 0.1233, 0.867], ["O", 0.1621, 0.3193, 0.8787], ["Y", 0.353, 0.544, 0.8673], ["O", 0.6441, 0.8068, 0.6478], ["O", 0.2989, 0.7831, 0.7217], ["O", 0.9858, 0.6734, 0.697], ["O", 0.1619, 0.8505, 0.9634], ["Nb", 0.231, 0.5638, 0.7966], ["O", 0.8483, 0.6481, 0.7674], ["O", 0.8522, 0.4874, 0.8579], ["O", 0.4908, 0.9575, 0.906], ["O", 0.4328, 0.1406, 0.7853], ["Y", 0.3802, 0.5711, 0.6778], ["Nb", 0.6823, 0.185, 0.7252], ["O", 0.9495, 0.3829, 0.9047], ["Y", 0.3029, 0.8168, 0.9337], ["O", 0.9942, 0.0078, 0.9642], ["Y", 0.0937, 0.7227, 0.7422], ["Y", 0.0173, 0.9018, 0.9273], ["O", 0.0189, 0.919, 0.8743], ["O", 0.3378, 0.7696, 0.7933], ["O", 0.5535, 0.7165, 0.7107], ["O", 0.4969, 0.1721, 0.7127], ["Y", 0.3717, 0.3079, 0.932], ["O", 0.3285, 0.6998, 0.6492], ["Y", 0.8992, 0.5235, 0.8059], ["Nb", 0.0171, 0.8667, 0.678], ["O", 0.1964, 0.3305, 0.9619], ["Y", 0.3515, 0.9103, 0.6799], ["O", 0.7138, 0.3143, 0.7576], ["Nb", 0.8172, 0.7802, 0.7905], ["Nb", 0.2466, 0.3845, 0.7411], ["O", 0.5409, 0.7823, 0.8602], ["Y", 0.73, 0.9362, 0.6851], ["Y", 0.8717, 0.5084, 0.9289], ["O", 0.5465, 0.0516, 0.827], ["O", 0.3916, 0.4045, 0.7086], ["O", 0.1568, 0.8382, 0.6486], ["O", 0.9244, 0.9791, 0.7904], ["O", 0.4986, 0.9839, 0.9631], ["O", 0.5173, 0.0129, 0.6482], ["O", 0.6531, 0.7494, 0.7701], ["O", 0.827, 0.6656, 0.96], ["O", 0.3534, 0.5796, 0.7589], ["Y", 0.0963, 0.6875, 0.8666], ["O", 0.1762, 0.3572, 0.6503], ["O", 0.6773, 0.3649, 0.6478], ["Y", 0.925, 0.1581, 0.7689], ["O", 0.0473, 0.7454, 0.8214], ["O", 0.4188, 0.5206, 0.9124], ["O", 0.1264, 0.1793, 0.7398], ["O", 0.2483, 0.6408, 0.8964], ["O", 0.5197, 0.4862, 0.9648], ["Y", 0.4808, 0.3124, 0.676], ["O", 0.7938, 0.8966, 0.9131], ["O", 0.7226, 0.0753, 0.8741], ["O", 0.6463, 0.3691, 0.8146], ["O", 0.256, 0.1345, 0.8346], ["O", 0.3487, 0.5014, 0.8176], ["O", 0.8784, 0.8627, 0.7027], ["O", 0.8119, 0.3488, 0.6984], ["O", 0.3608, 0.1684, 0.9653], ["O", 0.3301, 0.1482, 0.6485], ["O", 0.2074, 0.1175, 0.9066], ["Nb", 0.5174, 0.9427, 0.8649], ["O", 0.8363, 0.2673, 0.8095], ["Y", 0.2658, 0.9313, 0.8111], ["Y", 0.993, 0.3136, 0.6796], ["Y", 0.5952, 0.5662, 0.7369], ["O", 0.1828, 0.9667, 0.7019], ["O", 0.8276, 0.1838, 0.9634], ["O", 0.8567, 0.1569, 0.72], ["O", 0.1294, 0.3546, 0.7784], ["Nb", 0.8314, 0.5151, 0.6758], ["Nb", 0.6349, 0.1939, 0.7963], ["O", 0.318, 0.6578, 0.9621], ["O", 0.1725, 0.9184, 0.7665], ["O", 0.0661, 0.5559, 0.7738]]}, "definitions": "The barrier for holes is the channel's valence edge less the insulator's, and that for electrons is the insulator's conduction edge less the channel's. By our own rule, the glass's valence edge passes over one filled level for every 20 anions, which in oxides usually puts it 0.2 to 0.7 eV under the highest, and with nitrogen can put it further. Its conduction edge passes over up to as many empty levels that are spread over fewer than ten atoms.", "run_times": ["r²SCAN and HSE06 on the channel's crystal (8 atoms): 8 s on 16 vCPUs (Intel Xeon).", "melt, quench and vibrations of the glass with PET-MAD, 6 runs (101 atoms): 1,978 to 2,831 s each on 4 vCPUs (AMD EPYC).", "r²SCAN relaxation of the glass in the DFT code, 6 runs (101 atoms): 98 to 548 s each on 16 vCPUs (AMD EPYC, Intel Xeon).", "levels of the glass in the DFT code, once with HSE06 and twice with dielectric-dependent PBE0, 6 runs (101 atoms): 215 to 420 s each on 16 vCPUs (AMD EPYC, Intel Xeon).", "melt and quench of the insulator on the channel with PET-MAD, 10 runs (275 atoms): 1,303 to 2,645 s each on 16 vCPUs (AMD EPYC).", "r²SCAN relaxation of the stack in the DFT code, 10 runs (371 atoms): 199 to 334 s each on 16 vCPUs (AMD EPYC, Intel Xeon)."]}